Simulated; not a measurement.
{"formula": "Ti4AlSnC2", "space_group": "P-6m2", "property": "plasma frequency and Fermi velocity", "method": {"name": "r²SCAN", "program": "The DFT code and BoltzTraP2 26.3.1", "known_error": "In our tests on 28 metals, its plasma frequencies missed the measured ones by 13% in the median and were mostly too high, most of all in the magnets Fe and FeSn, at 1.7 and 2.6 times the measured."}, "notes": ["BoltzTraP2 interpolated the bands from 2480 irreducible k-points. The sums over the Fermi surface are at 300 K, without spin–orbit coupling. The plasma frequency is Drude's, unscreened. All electrons are taken to have one mean free path λ, which isn't calculated. Correlations that make electrons heavier are left out."], "caution": "The crystal's structure or ground state is in some doubt; see the notes after the results.", "values": {"plasma_frequency_eV": 3.82, "rms_fermi_velocity_1e5_m_per_s": 4.79, "resistivity_times_mean_free_path_1e-16_ohm_m2": 16.6, "lowest_plasma_frequency_eV": 2.79, "highest_plasma_frequency_eV": 4.24, "resistivity_times_mean_free_path_along_best_axis_1e-16_ohm_m2": 13.4, "resistivity_times_mean_free_path_along_worst_axis_1e-16_ohm_m2": 31.7}, "structure": {"cell": {"a": 3.112, "c": 13.702}, "sites": [["Ti", "2g", 0, 0, 0.329], ["Ti", "2h", "1/3", "2/3", 0.1644], ["Al", "1a", 0, 0, 0], ["Sn", "1d", "1/3", "2/3", 0.5], ["C", "2i", "2/3", "1/3", 0.2472]], "relaxed_in": "r²SCAN", "starting_structure": "a calculated one from the Open Quantum Materials Database"}, "ground_state": {"method": "r²SCAN", "program": "dft", "energy_above_hull_meV_per_atom": 28, "magnetic_order": "none"}, "notes_on_the_results": {"notes": ["The plasma frequency is 4.24 eV in the ab plane and 2.79 along c, with a root mean square of 3.82. On their own k-mesh, these sums have 0.35 states per eV and atom at the Fermi level.", "The resistivity times λ is 13.4 × 10⁻¹⁶ Ω m² in the ab plane and 31.7 along c, with a harmonic mean of 16.6.", "The remaining notes are on the crystal's structure and ground state.", "Another structure of this formula, one from our own calculations in space group Pmmn, lies 27 meV per atom below the crystal."]}, "run_times": {"this_property": ["r²SCAN single point with band energies, 2 runs (8 atoms, 507 k-points): 18 s (bands at 81 k-points) and 25 s (bands at 144 k-points) on 4 vCPUs (AMD EPYC).", "r²SCAN single point with band energies, 8 runs (8 atoms, 507 k-points): from 11 s (bands at 320 k-points) to 23 s (bands at 1,240 k-points) on 16 vCPUs (AMD EPYC), summing to 2.1 min.", "BoltzTraP2, band interpolation and Boltzmann transport, 5 runs (8 atoms, 6 bands): from 6 s (144 irreducible k-points) to 74 s (2,480 irreducible k-points) on 4 vCPUs (AMD EPYC), summing to 1.8 min.", "Together these used 44 vCPU-minutes."]}}